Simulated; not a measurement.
{"formula": "CaNi3P2", "space_group": "C2/m", "property": "plasma frequency and Fermi velocity", "method": {"name": "r²SCAN", "program": "The DFT code and BoltzTraP2 26.3.1", "known_error": "In our tests on 28 metals, its plasma frequencies missed the measured ones by 13% in the median and were mostly too high, most of all in the magnets Fe and FeSn, at 1.7 and 2.6 times the measured."}, "notes": ["BoltzTraP2 interpolated the bands from 2576 irreducible k-points. The sums over the Fermi surface are at 300 K, without spin–orbit coupling. The plasma frequency is Drude's, unscreened. All electrons are taken to have one mean free path λ, which isn't calculated. Correlations that make electrons heavier are left out."], "structure": {"cell": {"a": 14.142, "b": 3.69, "c": 6.883, "beta": 113.75}, "sites": [["Ca", "4i", 0.1557, 0, 0.0659], ["Ni", "4i", 0.0434, 0, 0.3631], ["Ni", "4i", 0.3177, 0, 0.5662], ["Ni", "4i", 0.4081, 0, 0.3295], ["P", "4i", 0.1847, 0, 0.663], ["P", "4i", 0.4807, 0, 0.8217]], "relaxed_in": "r²SCAN", "starting_structure": "a calculated one from the Alexandria database"}, "values": {"plasma_frequency_eV": 3.05, "rms_fermi_velocity_1e5_m_per_s": 3.09, "resistivity_times_mean_free_path_1e-16_ohm_m2": 17.6, "lowest_plasma_frequency_eV": 2.55, "highest_plasma_frequency_eV": 3.73, "resistivity_times_mean_free_path_along_best_axis_1e-16_ohm_m2": 13.0, "resistivity_times_mean_free_path_along_worst_axis_1e-16_ohm_m2": 22.6}, "ground_state": {"method": "r²SCAN", "program": "dft", "energy_above_hull_meV_per_atom": 36, "magnetic_order": "none"}, "notes_on_the_results": {"notes": ["The plasma frequency is 3.73 eV along b, 2.74 at 20° from the normal to the ab plane and 2.55 along [10−1], with a root mean square of 3.05. On their own k-mesh, these sums have 0.51 states per eV and atom at the Fermi level.", "The resistivity times λ is 13.0 × 10⁻¹⁶ Ω m² along b, 20.3 at 22° from the normal to the ab plane and 22.6 along [10−1], with a harmonic mean of 17.6.", "The remaining notes are on the crystal's structure and ground state.", "Another structure of this formula, one from Alexandria in space group C2/m too but with its atoms arranged differently, lies 26 meV per atom below the crystal."]}, "run_times": {"this_property": ["r²SCAN single point with band energies, 9 runs (12 atoms, 288 k-points): from 8 s (bands at 138 k-points) to 37 s (bands at 320 k-points) on 16 vCPUs, summing to 2.7 min.", "BoltzTraP2, band interpolation and Boltzmann transport, 4 runs (12 atoms, 7 bands): from 4 s (138 irreducible k-points) to 35 s (2,576 irreducible k-points) on 4 vCPUs (AMD EPYC), summing to 52 s.", "Together these used 47 vCPU-minutes."]}}